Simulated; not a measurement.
{"formula": "MgAg6Ga8", "space_group": "R-3", "property": "plasma frequency and Fermi velocity", "method": {"name": "r²SCAN", "program": "The DFT code and BoltzTraP2 26.3.1", "known_error": "In our tests on 28 metals, its plasma frequencies missed the measured ones by 13% in the median and were mostly too high, most of all in the magnets Fe and FeSn, at 1.7 and 2.6 times the measured."}, "notes": ["BoltzTraP2 interpolated the bands from 2940 irreducible k-points. The sums over the Fermi surface are at 300 K, without spin–orbit coupling. The plasma frequency is Drude's, unscreened. All electrons are taken to have one mean free path λ, which isn't calculated. Correlations that make electrons heavier are left out."], "structure": {"cell": {"a": 7.6, "c": 16.188}, "sites": [["Mg", "3a", 0, 0, 0], ["Ag", "18f", 0.0429, 0.2449, 0.6411], ["Ga", "6c", 0, 0, 0.2279], ["Ga", "18f", 0.0078, 0.33, 0.1397]], "relaxed_in": "r²SCAN", "starting_structure": "a calculated one from the Alexandria database"}, "values": {"plasma_frequency_eV": 5.43, "rms_fermi_velocity_1e5_m_per_s": 8.33, "resistivity_times_mean_free_path_1e-16_ohm_m2": 14.6, "lowest_plasma_frequency_eV": 4.49, "highest_plasma_frequency_eV": 5.84, "resistivity_times_mean_free_path_along_best_axis_1e-16_ohm_m2": 12.7, "resistivity_times_mean_free_path_along_worst_axis_1e-16_ohm_m2": 20.8}, "ground_state": {"method": "r²SCAN", "program": "dft", "energy_above_hull_meV_per_atom": 61, "magnetic_order": "none"}, "notes_on_the_results": {"notes": ["The plasma frequency is 5.84 eV in the ab plane and 4.49 along c, with a root mean square of 5.43. On their own k-mesh, these sums have 0.29 states per eV and atom at the Fermi level.", "The resistivity times λ is 12.7 × 10⁻¹⁶ Ω m² in the ab plane and 20.8 along c, with a harmonic mean of 14.6."]}, "run_times": {"this_property": ["r²SCAN single point with band energies, 11 runs (15 atoms, 162 k-points): from 23 s (bands at 56 k-points) to 2.5 min (bands at 980 k-points) on 16 vCPUs, summing to 12 min.", "BoltzTraP2, band interpolation and Boltzmann transport, 5 runs (15 atoms, 5 bands): from 5 s (56 irreducible k-points) to 50 s (2,940 irreducible k-points) on 4 vCPUs (Intel Xeon), summing to 81 s.", "Together these used 3.2 vCPU-hours."]}}